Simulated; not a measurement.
{"formula": "Mn4SiO4(TeO3)Cl2", "space_group": "P2_1/m", "property": "dielectric response", "method": {"name": "r²SCAN+U+rVV10 (U = 1.7 eV on Mn) finite displacements for the vibrations and the Born charges, by forces and Berry phases, and HSE06 perturbation theory for the electronic permittivity, at 0 K, in its magnetic order and averaged over that order's domains", "program": "dft", "known_error": "In our tests of this method on magnetic insulators in which HSE06 gave a value, most of them with a U, the electronic permittivity was typically 5% from the measured one (12 crystals, whose mean errors reached 10%), and the static one typically 7% (15, many measured at room temperature, whose mean errors reached 21%), but no tested crystal was made of layers or chains."}, "notes": ["Perturbation theory here doesn't take r²SCAN with spin, so the electronic permittivity is HSE06's, on the same structure.", "The indices and the reflectance, at normal incidence, hold well below the gap and above the vibrations, and the polarisability is by Clausius and Mossotti's relation. A single permittivity is a mean over directions, and the single index and the reflectance follow from the mean electronic permittivity. The principal indices are listed lowest first, and the birefringence is their spread.", "Tensors have x along a and y in the plane of a and b, and a Born tensor is that of the atom at its site's listed position, with a row for each direction of the field. An element's sites are numbered in the structure's order.", "The listed frequencies are harmonic, at Γ and transverse, with each degenerate set given once. Stability away from Γ wasn't calculated.", "The values leave out spin–orbit coupling.", "The remaining notes are on the crystal's structure and ground state.", "In our tests on oxides of divalent Mn or Ni, the gap in r²SCAN with a U was mostly too narrow, by up to 1.8 eV.", "r²SCAN+U+rVV10 can choose the wrong magnetic order, or give one to a crystal that really has none."], "caution": "The crystal's structure or ground state is in some doubt; see the notes after the results.", "structure": {"cell": {"a": 5.489, "b": 6.384, "c": 12.568, "beta": 94.25}, "sites": [["Mn", "2e", 0.0122, 0.25, 0.3313], ["Mn", "2e", 0.1446, 0.25, 0.8321], ["Mn", "4f", 0.3627, 0.0066, 0.1426], ["Si", "2e", 0.8456, 0.25, 0.0614], ["O", "2e", 0.1277, 0.25, 0.1121], ["O", "2e", 0.4844, 0.25, 0.7526], ["O", "2e", 0.8364, 0.25, 0.9302], ["O", "4f", 0.1065, 0.5446, 0.2807], ["O", "4f", 0.2895, 0.5357, 0.9036], ["Te", "2e", 0.7036, 0.25, 0.6414], ["Cl", "2e", 0.1478, 0.25, 0.5175], ["Cl", "2e", 0.5711, 0.25, 0.3254]], "relaxed_in": "r²SCAN+U+rVV10 (U = 1.7 eV on Mn)", "starting_structure": "a measured one from the Crystallography Open Database"}, "values": {"static_permittivity": 11.9, "electronic_permittivity": 3.58, "ionic_permittivity": 8.34, "refractive_index": 1.89, "principal_refractive_indices": [1.858, 1.87, 1.95], "birefringence": 0.092, "reflectance_below_the_gap": 0.095, "electronic_polarisability_Å3_per_formula_unit": 24.3, "static_permittivity_tensor": [[9.73, 0, -1.79], [0, 14.6, 0], [-1.79, 0, 11.4]], "electronic_permittivity_tensor": [[3.76, 0, -0.11], [0, 3.5, 0], [-0.11, 0, 3.49]], "born_charges_e": [{"site": "Mn1", "mean": 2.42, "tensor": [[2.42, 0, -0.11], [0, 2.67, 0], [0.09, 0, 2.16]]}, {"site": "Mn2", "mean": 2.48, "tensor": [[2.79, 0, -0.14], [0, 2.38, 0], [-0.16, 0, 2.26]]}, {"site": "Mn3", "mean": 2.29, "tensor": [[2.34, 0.1, -0.04], [0.13, 2.31, -0.08], [0.05, -0.01, 2.23]]}, {"site": "Si", "mean": 3.43, "tensor": [[3.25, 0, -0.01], [0, 3.25, 0], [0.08, 0, 3.8]]}, {"site": "O1", "mean": -2.05, "tensor": [[-2.51, 0, -0.5], [0, -1.92, 0], [-0.62, 0, -1.71]]}, {"site": "O2", "mean": -1.85, "tensor": [[-2.17, 0, 1.24], [0, -1.44, 0], [0.5, 0, -1.94]]}, {"site": "O3", "mean": -2.08, "tensor": [[-1.61, 0, 0.14], [0, -1.76, 0], [0, 0, -2.88]]}, {"site": "O4", "mean": -1.75, "tensor": [[-1.6, -0.44, -0.24], [-0.55, -2.3, -0.37], [0.09, 0.03, -1.35]]}, {"site": "O5", "mean": -2.04, "tensor": [[-2.1, 0.37, 0.29], [0.3, -2.24, -0.41], [0.31, -0.47, -1.78]]}, {"site": "Te", "mean": 3.36, "tensor": [[4.02, 0, -0.64], [0, 3.23, 0], [-0.93, 0, 2.82]]}, {"site": "Cl1", "mean": -1.41, "tensor": [[-1.72, 0, 0.17], [0, -0.84, 0], [0.31, 0, -1.68]]}, {"site": "Cl2", "mean": -1.3, "tensor": [[-1.75, 0, -0.16], [0, -1.11, 0], [-0.19, 0, -1.04]]}], "infrared_active_frequencies_cm-1": [39, 74, 76, 94, 102, 103, 121, 123, 132, 139, 148, 181, 184, 192, 203, 208, 216, 233, 241, 246, 260, 281, 282, 296, 326, 336, 381, 385, 391, 448, 458, 470, 480, 518, 547, 635, 658, 743, 857, 901, 904, 940], "permittivity_that_each_adds": [2.07, 0.02, 0.17, 0.0, 1.02, 0.63, 0.2, 0.01, 0.03, 0.65, 0.01, 0.05, 0.06, 0.02, 0.4, 0.01, 0.56, 0.34, 0.0, 0.23, 0.01, 0.05, 0.28, 0.01, 0.28, 0.2, 0.12, 0.01, 0.03, 0.11, 0.06, 0.0, 0.0, 0.05, 0.12, 0.17, 0.1, 0.02, 0.0, 0.08, 0.08, 0.09], "other_optical_frequencies_cm-1": [43, 56, 73, 84, 92, 101, 107, 107, 118, 124, 125, 133, 149, 151, 182, 192, 195, 198, 209, 215, 231, 238, 246, 256, 271, 285, 291, 325, 345, 381, 394, 409, 414, 440, 468, 481, 541, 588, 645, 659, 742, 858, 873, 907, 917], "highest_polar_longitudinal_frequency_cm-1": 983}, "ground_state": {"method": "r²SCAN+U+rVV10", "program": "dft", "energy_above_hull_meV_per_atom": 0, "magnetic_order": "antiferromagnetic"}, "notes_on_the_results": {"notes": ["Light that passes straight through the layers has indices of 1.870 and 1.939, which differ by 0.069.", "For a field straight across the layers the static permittivity is 11.4. Of the 8.34 that the ions add to the mean permittivity, 2.07 comes from the vibration at 39 cm⁻¹ (kinetic energy 91% Cl) and 1.02 from that at 102 cm⁻¹ (53% Cl, 27% Mn and 12% Te). The polar vibrations' mean frequency, weighted by what each adds and taken over inverse squares, is 71 cm⁻¹.", "The lowest optical vibration's kinetic energy is 91% Cl, and the highest one's 61% O and 39% Si.", "The structure's symmetry forbids piezoelectricity.", "For comparison, the crystal was relaxed again and calculated wholly in PBEsol, with a U of 3.9 eV on Mn, without dispersion forces. Its volume there is 1.2% larger. Its gap on the k-mesh is then 2.74 eV. That gives a mean electronic permittivity of 3.97 and a static one of 14.3, with the lowest vibration at 30 cm⁻¹. That relaxation, and any run in PBEsol with phonons or Berry phases, count in this record's times, but not in its values.", "The remaining notes are on the crystal's structure and ground state.", "In its magnetic order, a distortion shifts atoms by up to 0.01 Å, which is averaged out in the structure that is given."]}, "run_times": {"this_property": ["r²SCAN+U+rVV10 finite-difference Γ-point phonons with their ground state (60 atoms, 20 k-points, spin-polarised): 63 min on 16 vCPUs (AMD EPYC).", "r²SCAN+U+rVV10 single point with Berry-phase polarisation, 91 runs (60 atoms, 36 k-points, spin-polarised): 48 s to 2.5 min each on 16 vCPUs, summing to 2.9 h.", "HSE06 single point (60 atoms, 8 k-points, spin-polarised): 2.5 min on 16 vCPUs (AMD EPYC).", "HSE06 DFPT permittivity and Born charges with their ground state (60 atoms, 8 k-points, further k-points of its own for the field's response, spin-polarised): 43 min on 32 vCPUs (AMD EPYC).", "PBEsol+U single point (60 atoms, 16 k-points, spin-polarised): 24 s on 16 vCPUs (AMD EPYC).", "PBEsol+U relaxation, 2 runs (60 atoms, spin-polarised): 62 s (16 k-points, 9 steps) and 65 s (60 k-points, 2 steps) on 16 vCPUs (AMD EPYC).", "PBEsol+U single point with band energies, 2 runs (60 atoms, 60 k-points, spin-polarised): 1.7 min (bands at 30 k-points) and 2.6 min (bands at 86 k-points) on 16 vCPUs (AMD EPYC).", "PBEsol+U DFPT Γ-point phonons, permittivity and Born charges with their ground state (60 atoms, 20 k-points, further k-points of its own for the field's response, spin-polarised): 37 min on 16 vCPUs (AMD EPYC).", "Together these used 99 vCPU-hours."]}}